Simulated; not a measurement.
{"formula": "Y2MgIrO6", "space_group": "R3", "property": "magnetic ground state among collinear orders", "method": {"name": "r²SCAN", "program": "The DFT code, and the DFT code for spin–orbit coupling, in r²SCAN's locally collinear form", "known_error": "On insulators without a U in our tests, it told rightly whether a magnet has a net moment or is an antiferromagnet in 124 of 135, missed measured ordered moments by 0.4 μB on average, and gave an order to 9 of 22 that really have none. Its competing phases and elements may have used any of our builds. Put on one zero, their energies agreed within 0.13 meV per atom in nine of ten, but about one magnetic run in fifty ended in another state."}, "notes": ["The moments are spins alone, and a site's is that within a sphere whose radius is about 0.4 of its atom's shortest bond. That holds only a third to three quarters of a 4d or 5d ion's spin.", "A label such as O1 counts that element's sites, in the structure's order.", "The values with spin–orbit coupling rest on a further run, with no atom moved and the spins started along c. All the others leave it out.", "The ground state's two gaps alone don't show whether spin–orbit coupling has inverted the bands.", "The magnetic orders were compared without spin–orbit coupling, which is strong on Ir, and can change which is lowest."], "caution": "Some of these results are doubtful; see the notes after them.", "structure": {"cell": {"a": 5.491, "c": 13.673}, "sites": [["Y", "3a", 0, 0, 0], ["Y", "3a", 0, 0, 0.4973], ["Mg", "3a", 0, 0, 0.2246], ["Ir", "3a", 0, 0, 0.718], ["O", "9b", 0.0675, 0.345, 0.7938], ["O", "9b", 0.0702, 0.7181, 0.2953]], "relaxed_in": "r²SCAN", "starting_structure": "a calculated one from the Alexandria database"}, "values": {"magnetic_order": "antiferromagnetic", "kind_of_order_is_decided_in_this_method": true, "net_moment_μB_per_formula_unit": 0.0, "site_moments_μB": {"Ir": [0.47, -0.47], "O1": [0.07, -0.07, 0.0], "O2": [0.06, -0.06, 0.0]}, "with_spin_orbit": {"sizes_of_spin_moments_μB": {"Ir": 0.11}}, "without_it_on_the_same_k_points": {"sizes_of_spin_moments_μB": {"Ir": 0.47}}, "list_of_orders_from_another_structure_or_filling": [{"order": "parallel spins", "energy_meV_per_magnetic_atom": 0}, {"order": "spins opposed in 1/3 of the Ir–Ir pairs at 5.49 Å and 1/3 at 5.53 Å", "energy_meV_per_magnetic_atom": 0.7}, {"order": "spins opposed in 2/3 of the Ir–Ir pairs at 5.49 Å and 2/3 at 5.53 Å", "energy_meV_per_magnetic_atom": 4.5}, {"order": "the ground state's order (spins opposed in 2/3 of the Ir–Ir pairs at 5.49 Å and 1/3 at 5.53 Å)", "energy_meV_per_magnetic_atom": 8.0}]}, "ground_state": {"method": "r²SCAN", "program": "The DFT code, and the DFT code for spin–orbit coupling, in r²SCAN's locally collinear form", "energy_above_hull_meV_per_atom": 95}, "notes_on_the_results": {"notes": ["By their coarse meshes of k-points, the list's energies can be several meV off.", "The runs in the list of orders had another structure, spin state or filling of the orbitals than the ground state, so their energies don't measure the coupling of its spins.", "Another structure of this formula, one built by analogy with a form of Pr₂MgIrO₆, in space group P2_1/c, lies 63 meV per atom below the crystal.", "Spins are opposed in 2/3 of the Ir–Ir pairs at 5.49 Å and in 1/3 at 5.55 Å. The spins form alternating (101) layers, 4.5 Å apart.", "This is the lowest state found from eight collinear starts. The list's distances and energies, per Ir, are from rougher runs with fewer k-points, on the structure to which parallel spins first relaxed. With the two compared states relaxed and with the full k-points, this state lies 3.4 meV per Ir below parallel spins. The list leaves out further states, from +46 up.", "The starting structure's symmetry leaves electrons in a partly filled degenerate level, which this order's lower symmetry splits. Parallel spins weren't found with the same distortion, so the small difference between the two may hold more than a coupling of the spins.", "In its magnetic order, a distortion strains the crystal by up to 1.3% and shifts atoms by up to 0.04 Å, which is averaged out in the structure that is given. Before that averaging, Ir has 6 O (4 at 2.00, 1 at 2.05 and 1 at 2.08 Å).", "Without a U, the gap in r²SCAN of a compound with moments on an open d shell can be several times too narrow.", "The two runs' gaps are 0.43 eV with the coupling and 0.27 eV without it. The gap with the coupling is given as it stands, so its difference from the ground state's own gap includes the change of PAW data. The spins' common axis was held where it started, and another may be lower in energy.", "With spin–orbit coupling, Ir's spin density can point many ways within each atom, and r²SCAN has no unique form for that. The run with it takes the locally collinear form, which follows the spin's direction at each point. The gap and Ir's spin can depend strongly on that choice, and on the code. The projected form, which is the DFT code's default and takes only the spin along one axis, tends to give narrower gaps, and the multicollinear form wider ones. None is known to be the most accurate.", "The integral of the spin density's size, whatever its direction, is 1.02 μB per formula unit with the coupling and 1.04 without it."]}}